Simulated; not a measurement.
{"material": "amorphous C₃₃H₂₇Si₂₇N₁₃ at 2.168 g/cm³", "nominal_atomic_percent": {"C": 33.0, "H": 27.0, "N": 13.0, "Si": 27.0}, "how_its_cells_were_made": "Learned potentials (NEPs) cooled 6 melts of about 123 atoms (starting temperature 3600 to 4000 K) at 8 to 35 K/ps, at the stated density. Of several coolings of each, the amorphous one of lowest energy was annealed by the learned potential PET-MAD. The amorphous ones were 6 from NEP89. VASP, in r²SCAN+rVV10 without spin, then relaxed each glass's atoms at 0 K. Springs hindered gas molecules from forming while it was hot. The density is an input. So fast a quench leaves far more dangling bonds than a real film has, and the composition may really crystallise or unmix.", "cell": "Number 3 of 6. One cell's values scatter about the glass's.", "atoms_in_the_cell": {"C": 41, "H": 34, "N": 16, "Si": 34}, "structure": {"method": "A learned potential's quench, last relaxed in r²SCAN+rVV10 by our DFT code.", "cubic_cell_side_angstrom": 10.932, "positions_angstrom": {"C": [[3.53, 2.04, 0.45], [0.03, 4.24, 2.5], [1.47, 1.77, 8.4], [7.3, 7.51, 9.65], [7.95, 7.13, 7.19], [4.22, 2.15, 7.59], [8.63, 9.95, 9.91], [1.79, 0.07, 3.26], [8.28, 0.25, 10.47], [2.46, 5.72, 5.57], [1.72, 2.65, 4.97], [2.47, 0.25, 4.6], [9.62, 2.46, 6.43], [10.7, 4.8, 6.86], [6.76, 10.35, 3.64], [5.73, 6.03, 5.42], [8.14, 5.29, 2.61], [9.12, 1.27, 0.09], [7.29, 4.43, 3.2], [4.72, 4.2, 9.42], [2.35, 2.9, 0.22], [2.46, 10.05, 7.14], [4.5, 6.56, 7.78], [0.6, 4.23, 9.83], [10.1, 3.74, 6.81], [4.07, 3.59, 6.96], [9.84, 1.27, 7.04], [6.1, 4.34, 8.67], [2.51, 4.21, 1.08], [10.72, 3.07, 1.9], [4.52, 6.95, 0.35], [5.83, 0.51, 3.05], [7.48, 7.93, 8.38], [2.57, 8.07, 3.82], [4.4, 3.67, 4.13], [2.26, 1.33, 5.39], [0.32, 10.85, 0.16], [3.69, 8.36, 4.94], [10.56, 1.18, 10.49], [3.62, 0.66, 0.6], [3.8, 3.4, 8.45]], "H": [[5.02, 2.89, 4.59], [2.97, 9.56, 7.98], [2.8, 3.87, 2.08], [10.57, 4.41, 3.51], [10.14, 2.31, 2.43], [0.81, 2.91, 5.5], [4.32, 9.6, 2.39], [6.38, 1.43, 2.84], [7.35, 6.46, 9.94], [1.53, 2.72, 3.89], [5.36, 7.24, 7.87], [6.65, 9.41, 3.08], [0.0, 10.73, 1.21], [8.43, 2.97, 9.1], [9.07, 4.91, 2.2], [6.73, 1.72, 6.65], [8.01, 6.06, 7.4], [8.15, 4.01, 0.34], [7.8, 10.6, 3.45], [7.55, 3.37, 3.27], [5.02, 0.78, 3.74], [2.58, 9.87, 9.73], [4.02, 3.22, 3.21], [6.51, 3.35, 8.49], [5.5, 4.05, 1.16], [9.06, 1.26, 1.19], [2.34, 0.58, 2.46], [9.19, 0.37, 4.6], [0.82, 0.58, 3.3], [6.84, 4.95, 9.18], [4.84, 7.97, 0.06], [8.98, 7.46, 7.02], [9.16, 2.48, 5.44], [3.34, 4.81, 0.72]], "N": [[6.19, 9.96, 0.45], [7.88, 10.16, 6.56], [5.13, 10.62, 6.11], [10.51, 9.37, 5.73], [6.39, 2.09, 10.72], [2.2, 8.95, 1.14], [10.82, 7.95, 10.48], [10.93, 10.08, 8.43], [8.37, 7.69, 4.21], [0.02, 5.35, 9.76], [0.19, 6.86, 4.9], [8.56, 7.98, 1.28], [6.24, 10.92, 8.63], [0.71, 7.47, 7.66], [2.39, 6.8, 9.88], [10.8, 8.6, 2.77]], "Si": [[4.28, 8.17, 3.22], [6.52, 9.77, 5.46], [5.03, 3.15, 0.07], [3.97, 6.8, 5.98], [6.47, 0.43, 10.27], [10.46, 9.55, 9.99], [7.56, 8.76, 0.08], [5.39, 5.02, 7.07], [10.87, 0.94, 8.58], [10.13, 8.17, 4.4], [5.61, 0.95, 7.27], [1.66, 6.46, 4.0], [3.52, 10.03, 5.65], [5.61, 5.05, 3.81], [0.78, 6.25, 6.4], [1.18, 5.6, 1.82], [7.54, 9.79, 8.23], [2.6, 7.28, 0.64], [0.75, 6.9, 9.35], [2.11, 3.2, 9.21], [3.98, 6.12, 9.55], [7.8, 7.12, 2.6], [0.47, 2.73, 0.21], [5.45, 6.68, 2.03], [5.05, 10.74, 1.49], [0.72, 9.21, 7.14], [2.58, 1.09, 7.23], [8.02, 2.75, 10.51], [2.19, 10.38, 0.12], [9.4, 10.73, 5.96], [3.04, 3.93, 5.44], [7.08, 7.45, 5.52], [1.53, 9.19, 2.76], [10.37, 7.55, 1.28]]}}, "density": {"method": "It's an input.", "g_per_cm3": 2.17}, "pressure": {"method": "The static pressure at that density, in r²SCAN+rVV10 by our DFT code.", "known_error": "It was within 1.5 GPa of VASP's in 19 films. It depends on the quench, and isn't a prediction of a deposited film's stress.", "gpa": -2.6}, "thermal_conductivity": {"method": "Calculated by the harmonic theory of Allen and Feldman, in r²SCAN+rVV10 without spin, by our plane-wave PAW DFT code. That relaxed the cell's atoms again at its volume, to 0.003 eV/Å, and found its force constants by perturbation theory, at 500 eV and the k-point (¼, ¼, ¼). They were interpolated to 4×4×4 wavevectors. The long-ranged forces of the Born charges are left out in this cell, where the filled and empty levels at that k-point, which may be a defect's, lie within 0.5 eV, and the levels there are smeared by 0.05 eV. A mode's diffusivity sums its couplings to the others by the heat flux, and we gave that sum's delta function a Gaussian's standard deviation of 1.8 meV, which is four spacings of the lower half of the modes. The modes have Bose–Einstein statistics, and the structure is frozen at every temperature. Anharmonicity, the long free paths of sound waves, any electrons' heat and a film's interfaces are left out.", "known_error": "It failed its check, and can read far too low. For 17 films of silicon nitride, silicon and carbon at room temperature, it gave a median 0.7 of the measured value, and 0.4 to 1.0 for eight in ten. It told them apart no better than one constant does. Hydrogenated silicon came out at a third of the measured value, and a bulk diamond-like carbon at under a tenth. Three carbon films read 0.8 to 1.5 at room temperature, and 0.4 to 0.9 at 100 K.", "cautions": ["Some of these results are doubtful; see the notes after them."], "at_300_k_w_per_m_k": 0.85, "along_x_y_and_z_at_300_k_w_per_m_k": [0.809, 0.867, 0.874], "by_temperature_w_per_m_k": {"100 K": 0.371, "150 K": 0.561, "200 K": 0.694, "250 K": 0.786, "300 K": 0.85, "400 K": 0.93, "500 K": 0.975, "600 K": 1.0}, "notes_on_the_results": {"cautions": ["In this cell, halving or doubling the Gaussian changes the value at 100 K by 15%."]}}, "run_times": ["r²SCAN+rVV10 relaxation, perturbation theory and Allen–Feldman sums in our DFT code (125 atoms): 661 s on 16 vCPUs (AMD EPYC)."]}